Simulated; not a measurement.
{"formula": "Pd8GaSb2", "space_group": "C2/m", "property": "relaxed structure and formation energy", "method": {"name": "r²SCAN", "program": "dft", "known_error": "On alloys and other crystals with few anions or none in our tests, it missed measured formation enthalpies by 0.05 eV per atom and volumes by 1.5% on average. Its competing phases and elements may have used any of our builds. Put on one zero, their energies agreed within 0.13 meV per atom in nine of ten, but about one magnetic run in fifty ended in another state."}, "notes": ["A learned potential took the relaxation's first steps, and DFT finished it. No distortion of lower symmetry was looked for, except any that an order of spins or orbitals brings, so the crystal may be unstable against one.", "The values with spin–orbit coupling rest on a further run, with no atom moved. All the others leave it out.", "The hull is built from a list of measured and predicted phases of these elements, in the same method. Most of those were relaxed by a learned potential and then loosely by DFT, which in a few left the potential's cell as it was.", "In our tests the cohesive energies of 22 transition metals missed by 0.4 eV per atom on average, and a compound carries its elements' errors in proportion.", "The states at the Fermi level are averaged over about 0.1 eV.", "A label such as Pd1 counts that element's sites, in the structure's order.", "The formation energy is relative to fcc Pd (ferromagnetic in r²SCAN, unlike the real metal; the moments lower that metal by about 10 meV per Pd atom), α-Ga and rhombohedral Sb.", "Our list of phases has no other structure of this formula, so none was compared."], "structure": {"cell": {"a": 14.265, "b": 4.268, "c": 6.418, "beta": 113.1}, "sites": [["Pd", "4i", 0.0893, 0, 0.4343], ["Pd", "4i", 0.1672, 0, 0.9377], ["Pd", "4i", 0.3156, 0, 0.7375], ["Pd", "4i", 0.474, 0, 0.1953], ["Ga", "2a", 0, 0, 0], ["Sb", "4i", 0.323, 0, 0.3297]], "relaxed_in": "r²SCAN", "before_relaxation": {"source": "a calculated one from the Alexandria database", "space_group": "C2/m", "cell": {"a": 14.302, "b": 4.295, "c": 6.531, "beta": 113.4}, "sites": [["Pd", "4i", 0.089, 0, 0.4347], ["Pd", "4i", 0.1685, 0, 0.9367], ["Pd", "4i", 0.3159, 0, 0.7364], ["Pd", "4i", 0.4726, 0, 0.1927], ["Ga", "2a", 0, 0, 0], ["Sb", "4i", 0.3224, 0, 0.331]]}}, "values": {"formation_energy_eV_per_atom": -0.449, "energy_above_hull_meV_per_atom": 37, "cohesive_energy_eV_per_atom": 4.15, "band_gap_eV": 0.0, "states_at_fermi_level_per_eV_per_atom": 0.36, "unenhanced_sommerfeld_coefficient_mJ_per_K2_per_mol_of_atoms": 0.84, "density_g_per_cm3": 10.76, "volume_Å3_per_atom": 16.34, "magnetic_order": "none", "formation_energy_with_spin_orbit_eV_per_atom": -0.442, "band_gap_with_spin_orbit_eV": 0.0, "states_at_fermi_level_with_spin_orbit_per_eV_per_atom": 0.36, "dimensions_of_bonding": 3, "is_polar": false, "nearest_neighbours_Å": {"Pd–Ga": 2.57, "Pd–Sb": 2.62}, "neighbours": {"Pd1": "1 Ga at 2.57 Å, 2 Sb at 2.63 Å and 7 Pd at 2.76 to 3.05 Å", "Pd2": "1 Ga at 2.57 Å, 3 Sb (1 at 2.62 and 2 at 2.78 Å) and 8 Pd at 2.83 to 3.05 Å", "Pd3": "3 Sb (1 at 2.66 and 2 at 2.83 Å) and 8 Pd at 2.86 to 3.05 Å", "Pd4": "2 Ga at 2.57 Å, 1 Sb at 2.62 Å and 7 Pd at 2.76 to 2.92 Å", "Ga": "8 Pd at 2.57 Å", "Sb": "9 Pd at 2.62 to 2.83 Å"}, "lowest_mixture_of_other_formulas": [{"formula": "Pd20Sb7", "space_group": "R-3", "share_of_atoms": 0.701, "formation_energy_eV_per_atom": -0.439, "structure_is_from": "the Materials Project"}, {"formula": "Pd13Ga5", "space_group": "C2/m", "share_of_atoms": 0.156, "formation_energy_eV_per_atom": -0.558, "structure_is_from": "the Materials Project"}, {"formula": "Pd2Ga", "space_group": "Pnma", "share_of_atoms": 0.143, "formation_energy_eV_per_atom": -0.645, "structure_is_from": "the Materials Project"}], "energy_above_that_mixture_meV_per_atom": 37}, "notes_on_the_results": {"notes": ["No lower state came from starting with parallel spins."]}, "run_times": {"relaxation_and_ground_state": ["The learned potential PET-MAD, first guess at the structure, which DFT may not use (11 atoms): 14 s on 4 vCPUs (AMD EPYC).", "r²SCAN single point, 2 runs (11 atoms): 30 s (192 k-points, light settings) and 35 s (60 k-points, spin-polarised) on 4 vCPUs (Intel Xeon).", "r²SCAN single point, 3 runs (11 atoms): from 12 s (192 k-points, spin-polarised, light settings) to 16 s (512 k-points) on 16 vCPUs (Intel Xeon), summing to 44 s.", "r²SCAN relaxation, 2 runs (11 atoms): 22 s (243 k-points, 5 steps) and 22 s (512 k-points, 4 steps) on 16 vCPUs (Intel Xeon).", "r²SCAN single point with band energies (11 atoms, 243 k-points, bands at 338 k-points): 27 s on 16 vCPUs (Intel Xeon).", "r²SCAN single point with density of states (11 atoms, 135 k-points, 1,080-point k-mesh for the density of states): 13 s on 16 vCPUs (Intel Xeon).", "r²SCAN+SOC single point with density of states (11 atoms, 135 k-points, 1,080-point k-mesh for the density of states): 72 s on 16 vCPUs (Intel Xeon).", "Together these used 59 vCPU-minutes."]}}